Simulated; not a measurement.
{"formula": "YbB12", "space_group": "Fm-3m", "property": "magnetic moments under pressure", "method": {"name": "r²SCAN, from cells of slightly less and more volume with the shape and atoms relaxed, at 0 K", "program": "dft", "known_error": "In our tests of r²SCAN on three strongly magnetic metals, the net moment's fall with pressure was within 12% of the measured one in two of them, but three times too small in YFe₂, and in 29 crystals whose d ln m/d ln V was 1 or more, another meta-GGA found no magnetic order in half, and typically differed by a factor of two in the rest."}, "notes": ["The values leave out spin–orbit coupling.", "The remaining notes are on the crystal's structure and ground state.", "r²SCAN binds trivalent Yb too weakly, by about 0.6 eV for each Yb atom beyond its usual error, and divalent YbCl₂ by 0.4, in our tests against measurement. It also puts Yb's filled 4f levels too high, which narrows the gap of a compound of divalent Yb or closes it."], "caution": "The crystal's structure or ground state is in some doubt; see the notes after the results.", "values": {"log_moment_slope_with_log_volume": null, "hydrostatic_bulk_modulus_GPa": 215}, "measured": ["The measured bulk modulus is 201.5 GPa, by ultrasonic pulse echo, on a single crystal (Kurihara et al., arXiv:2102.08615, 2021).", "Crystals usually soften as they warm, so a modulus that is measured at room temperature tends to lie below the true one at 0 K.", "Measured: bulk modulus 201.5 GPa (single crystal, 0 K, ultrasonic pulse-echo)."], "structure": {"cell": {"a": 7.464}, "sites": [["Yb", "4a", 0, 0, 0], ["B", "48i", 0.5, 0.1688, 0.1688]], "relaxed_in": "r²SCAN", "starting_structure": "a measured one from the Crystallography Open Database"}, "ground_state": {"method": "r²SCAN", "program": "dft", "energy_above_hull_meV_per_atom": 33, "magnetic_order": "antiferromagnetic"}, "notes_on_the_results": {"notes": ["With 2% less and more volume (steps of 0.02 in ln V), and the shape and atoms relaxed, in the same magnetic order, the pressure changes by +4.45 and −4.14 GPa, which is a bulk modulus of 215 GPa.", "The moments are too weak for a slope, at 0.028 μB per atom. From the squeezed cell to the stretched one, the integral of the spin density's size is 0.028, 0.028 and 0.027 μB per atom.", "The remaining notes are on the crystal's structure and ground state.", "DFT often gives a metal weak moments that the real one lacks, so this one's may not be real.", "Spin–orbit coupling takes the ground state's largest spin moment from 0.26 to 0.14 μB."]}, "run_times": {"this_property": ["r²SCAN relaxation in a fixed cell, 5 runs (26 atoms, 500 k-points, spin-polarised): from 50 s (3 steps) to 75 s (1 step) on 16 vCPUs (AMD EPYC), summing to 4.6 min."]}}